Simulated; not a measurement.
{"formula": "Ni2SbTe", "space_group": "Pbcm", "property": "plasma frequency and Fermi velocity", "method": {"name": "r²SCAN", "program": "The DFT code and BoltzTraP2 26.3.1", "known_error": "In our tests on 28 metals, its plasma frequencies missed the measured ones by 13% in the median and were mostly too high, most of all in the magnets Fe and FeSn, at 1.7 and 2.6 times the measured."}, "notes": ["BoltzTraP2 interpolated the bands from 2210 irreducible k-points. The sums over the Fermi surface are at 300 K, without spin–orbit coupling. The plasma frequency is Drude's, unscreened. All electrons are taken to have one mean free path λ, which isn't calculated. Correlations that make electrons heavier are left out."], "values": {"plasma_frequency_eV": 4.28, "rms_fermi_velocity_1e5_m_per_s": 4.96, "resistivity_times_mean_free_path_1e-16_ohm_m2": 14.4, "lowest_plasma_frequency_eV": 4.05, "highest_plasma_frequency_eV": 4.55, "resistivity_times_mean_free_path_along_best_axis_1e-16_ohm_m2": 12.9, "resistivity_times_mean_free_path_along_worst_axis_1e-16_ohm_m2": 16.0}, "structure": {"cell": {"a": 7.967, "b": 6.852, "c": 5.19}, "sites": [["Ni", "4c", 0.1255, 0.25, 0], ["Ni", "4c", 0.6291, 0.25, 0], ["Sb", "4d", 0.1205, 0.5862, 0.25], ["Te", "4d", 0.372, 0.0801, 0.25]], "relaxed_in": "r²SCAN", "starting_structure": "a calculated one from the Alexandria database"}, "ground_state": {"method": "r²SCAN", "program": "dft", "energy_above_hull_meV_per_atom": 43, "magnetic_order": "none"}, "notes_on_the_results": {"notes": ["The plasma frequency is 4.55 eV along c, 4.23 along a and 4.05 along b, with a root mean square of 4.28. On their own k-mesh, these sums have 0.51 states per eV and atom at the Fermi level.", "The resistivity times λ is 12.9 × 10⁻¹⁶ Ω m² along c, 14.7 along a and 16.0 along b, with a harmonic mean of 14.4."]}, "run_times": {"this_property": ["r²SCAN single point with band energies, 12 runs (16 atoms, 160 k-points): from 13 s (bands at 140 k-points) to 65 s (bands at 737 k-points) on 16 vCPUs, summing to 7.4 min.", "BoltzTraP2, band interpolation and Boltzmann transport, 5 runs (16 atoms, 10 bands): from 4 s (60 irreducible k-points) to 37 s (2,210 irreducible k-points) on 4 vCPUs (AMD EPYC), summing to 58 s.", "Together these used 2.0 vCPU-hours."]}}